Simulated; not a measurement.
{"formula": "Mg2NiBr6", "space_group": "C2/m", "property": "band gap", "method": {"name": "HSE06, without phonons or spin–orbit coupling", "program": "dft", "known_error": "In our tests on 44 magnetic insulators of 3d metals, HSE06 missed the measured gap, mostly an edge of absorption, by 0.7 eV on average, and was usually too wide."}, "notes": ["Whether the gap is direct is judged in the zone of the magnetic cell, which is twice as large as the crystal's primitive cell and folds its bands.", "Excitations within a partly filled d shell can absorb light far below this gap.", "The remaining notes are on the crystal's structure and ground state.", "r²SCAN+U+rVV10 can choose the wrong magnetic order, or give one to a crystal that really has none."], "structure": {"cell": {"a": 14.078, "b": 3.767, "c": 9.034, "beta": 106.07}, "sites": [["Mg", "4i", 0.3342, 0, 0.6692], ["Ni", "2a", 0, 0, 0], ["Br", "4i", 0.0287, 0, 0.2937], ["Br", "4i", 0.3033, 0, 0.3639], ["Br", "4i", 0.3706, 0, 0.9735]], "relaxed_in": "r²SCAN+U+rVV10 (U = 2.4 eV on Ni)", "starting_structure": "a calculated one from the Alexandria database"}, "values": {"band_gap_eV": 3.67, "gap_type": "indirect", "least_direct_gap_eV": 3.71, "sizes_of_the_largest_moments_within_atomic_spheres_μB": {"Ni": 1.65}}, "ground_state": {"method": "r²SCAN+U+rVV10", "program": "dft", "energy_above_hull_meV_per_atom": 7, "band_gap_eV": 2.76, "magnetic_order": "antiferromagnetic"}, "run_times": {"this_property": ["HSE06 single point with band energies (18 atoms, 24 k-points, bands at 7 k-points, spin-polarised): 43 s on 16 vCPUs (AMD EPYC)."]}}